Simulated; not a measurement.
{"formula": "AuIn6Ge2", "space_group": "P-62m", "property": "orbital make-up of the electronic states", "method": {"name": "r²SCAN, with Löwdin's projections of the states", "program": "our DFT code", "known_error": "In our tests on 61 crystals, our DFT code and VASP agreed within 0.05 eV on a centre and 1 point on a share nine times in ten, but another choice of orbitals often changes a share by 10 to 60% of itself, and typically moves a centre by 0.1 eV, or by 0.3 for an early metal's d and 0.7 for a metal's p."}, "notes": ["Our DFT code projects the states on free atoms' orbitals, made orthogonal by Löwdin's method, and our own script averages over energy, so counts and shares are approximate.", "A shell's centre is the mean energy of the middle 80% of its filled states, over all its element's atoms, and its marks are the means around their 10% and 90% points. Its count includes its share of the bonds, so a formally empty shell has one too.", "Energies are from the Fermi level, and states are counted down to −12 eV, or −17 for In 5s, In 5p, Ge 4s and Ge 4p. A shell may have gaps between its marks, so its centre is a mean and needn't be a level. Weight in a distant band can pull a mark far out, and the centre too.", "Densities of states are of both spins, and are converged to about 5%, except beside narrow peaks and in dips. Those at the Fermi level are averaged over about 0.1 eV, so beside a steep edge they take in its tail.", "The rest of the states lies in shells that aren't named, such as most elements' outer s, or in no orbital, as between the atoms. Most metals' empty p shells aren't projected on, so their neighbours' counts and shares take in part of that weight.", "These states are calculated without spin–orbit coupling, which would split Au 5d and In 5p."], "values": {"filled_shells": {"Au 5d": {"electrons_per_atom": 9.5, "centre_eV": -5.29, "lower_mark_eV": -6.1, "upper_mark_eV": -3.9}, "In 5s": {"electrons_per_atom": 1.3, "centre_eV": -4.65, "lower_mark_eV": -8.9, "upper_mark_eV": -0.9}, "In 5p": {"electrons_per_atom": 1.7, "centre_eV": -4.13, "lower_mark_eV": -9.3, "upper_mark_eV": -0.7}, "Ge 4s": {"electrons_per_atom": 1.5, "centre_eV": -7.95, "lower_mark_eV": -10.4, "upper_mark_eV": -2.6}, "Ge 4p": {"electrons_per_atom": 2.7, "centre_eV": -3.13, "lower_mark_eV": -6.9, "upper_mark_eV": -0.6}}, "states_at_the_fermi_level_per_eV_per_atom": 0.38, "mean_states_per_eV_per_atom_in_ranges_from_the_fermi_level": {"−1.5 to 0 eV": 0.4, "−0.3 to 0 eV": 0.4, "0 to 0.3 eV": 0.38, "0 to 1.5 eV": 0.4}, "shares_at_the_fermi_level_percent": {"In 5p": 39, "In 5s": 25, "Ge 4p": 25, "Ge 4s": 5, "Au 5d": 2, "the rest": 5}, "states_at_the_fermi_level_per_eV_per_atom_of_its_element": {"Au 5d": 0.079, "In 5s": 0.14, "In 5p": 0.22, "Ge 4s": 0.082, "Ge 4p": 0.43}}, "structure": {"cell": {"a": 7.556, "c": 4.29}, "sites": [["Au", "1a", 0, 0, 0], ["In", "3f", 0.3981, 0, 0], ["In", "3g", 0.741, 0, 0.5], ["Ge", "2d", "1/3", "2/3", 0.5]], "relaxed_in": "r²SCAN", "starting_structure": "a calculated one from the Alexandria database"}, "ground_state": {"method": "r²SCAN", "program": "our DFT code", "energy_above_hull_meV_per_atom": 112, "magnetic_order": "none"}, "notes_on_the_results": {"notes": ["Within 1.5 eV of the Fermi level the density of states, per eV and atom and averaged over about 0.1 eV, is highest (0.60) at the upper end of that range. Within 1.5 eV of the Fermi level it is lowest (0.33) at +1.20 eV."]}, "run_times": {"this_property": ["Our DFT code, r²SCAN single point with density of states (9 atoms, 288 k-points, 1,500-point k-mesh for the density of states): 52 s on 16 vCPUs (Intel Xeon)."]}}